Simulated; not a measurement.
{"formula": "Ag7PbP3S12", "space_group": "P2_1/c", "property": "relaxed structure and ground state", "method": {"name": "PBE0", "program": "dft", "in_general": "The crystal is relaxed with density functional theory in a plane-wave PAW code, using PBE0, a hybrid functional with a quarter of exact exchange, with spin. DFT starts from a learned potential's guess (PET-MAD or PET-OMat) where that lies near the starting structure, and from the starting structure too where the guess goes far. A few collinear magnetic orders are tried wherever a moment survives, and the relaxation keeps the starting symmetry unless such an order lowers it. All this is at 0 K, for perfectly ordered crystals, without zero-point energy, spin–orbit coupling, a Hubbard U or long-range dispersion forces. Here r²SCAN relaxes each crystal first and searches its magnetic orders. PBE0 then relaxes it again on a coarser k-mesh, and its energy is corrected to the usual mesh by the change that r²SCAN shows between the two. In HSE06, where we tested it, that leaves an error of about 2 meV per atom in an insulator, and up to 20 in a metal. Where both functionals give a crystal no moments and a gap of over 0.15 eV, and r²SCAN shows that the coarser mesh displaces its structure, that is corrected in the same way.", "caveats": ["PBE0 is meant for wide gaps. In our tests, those that it put under 5 eV were 0.5 eV too wide on average, though ZnO's and AgCl's were a little too narrow.", "Spin–orbit coupling, which is left out, may narrow this gap. In our tests on 186 insulators with lead, pooled over methods from PBE and r²SCAN to hybrids and G₀W₀, it took 0.3 eV off the gap in the median, and up to 1.4."]}, "values": {"volume_Å3_per_atom": 22.69, "density_g_per_cm3": 4.58, "formation_energy_eV_per_atom": -0.322, "band_gap_eV": 3.54, "least_direct_gap_eV": 3.54, "magnetic_order": "none"}, "structure": {"cell": {"a": 10.917, "b": 10.14, "c": 21.585, "beta": 119.12}, "sites": [["Ag", "4e", 0.0239, 0.1071, 0.4206], ["Ag", "4e", 0.0317, 0.6069, 0.573], ["Ag", "4e", 0.3126, 0.1143, 0.2384], ["Ag", "4e", 0.3357, 0.6315, 0.0877], ["Ag", "4e", 0.3582, 0.6374, 0.9158], ["Ag", "4e", 0.388, 0.499, 0.5296], ["Ag", "4e", 0.3865, 0.1012, 0.757], ["Pb", "4e", 0.0767, 0.5461, 0.2914], ["P", "4e", 0.0344, 0.7447, 0.4208], ["P", "4e", 0.3162, 0.7443, 0.7324], ["P", "4e", 0.3313, 0.2502, 0.4032], ["S", "4e", 0.0793, 0.2447, 0.6875], ["S", "4e", 0.0965, 0.2457, 0.0379], ["S", "4e", 0.1182, 0.2439, 0.3499], ["S", "4e", 0.1466, 0.5695, 0.4376], ["S", "4e", 0.1754, 0.6018, 0.9572], ["S", "4e", 0.2044, 0.7156, 0.7849], ["S", "4e", 0.2416, 0.586, 0.1716], ["S", "4e", 0.2822, 0.5908, 0.6637], ["S", "4e", 0.3815, 0.0725, 0.8719], ["S", "4e", 0.4065, 0.2503, 0.0099], ["S", "4e", 0.4102, 0.094, 0.3724], ["S", "4e", 0.477, 0.244, 0.1961]], "relaxed_in": "PBE0", "starting_structure": "a measured one from the Crystallography Open Database", "before_relaxation": {"space_group": "P2_1/c", "cell": {"a": 10.74, "b": 9.899, "c": 21.078, "beta": 118.68}, "sites": [["Ag", "4e", 0.0198, 0.1054, 0.4298], ["Ag", "4e", 0.0321, 0.6089, 0.5712], ["Ag", "4e", 0.3215, 0.1099, 0.2414], ["Ag", "4e", 0.3365, 0.6953, 0.0858], ["Ag", "4e", 0.3581, 0.6426, 0.9187], ["Ag", "4e", 0.3824, 0.5097, 0.5307], ["Ag", "4e", 0.3886, 0.1053, 0.7566], ["Pb", "4e", 0.0662, 0.5434, 0.2809], ["P", "4e", 0.0272, 0.7434, 0.417], ["P", "4e", 0.3133, 0.7493, 0.732], ["P", "4e", 0.3305, 0.2486, 0.4052], ["S", "4e", 0.0863, 0.2434, 0.6935], ["S", "4e", 0.1126, 0.2418, 0.0444], ["S", "4e", 0.115, 0.2376, 0.3516], ["S", "4e", 0.1424, 0.567, 0.4332], ["S", "4e", 0.173, 0.6031, 0.9599], ["S", "4e", 0.1973, 0.7095, 0.7837], ["S", "4e", 0.2389, 0.5788, 0.1696], ["S", "4e", 0.286, 0.5947, 0.66], ["S", "4e", 0.3788, 0.0693, 0.8726], ["S", "4e", 0.4021, 0.2494, 0.0137], ["S", "4e", 0.4211, 0.092, 0.3771], ["S", "4e", 0.4795, 0.2376, 0.1927]]}}, "measured": ["The calculation began from the structure of COD 4344998 (Fan et al., Inorganic Chemistry, 2017, doi:10.1021/acs.inorgchem.6b02667)."], "notes_on_the_results": {"notes": ["Relaxed Ag₇PbP₃S₁₂: space group P2_1/c, 92 atoms in the primitive cell, 22.69 Å³ per atom, 4.58 g/cm³", "Neighbours: Ag1 and Ag3 have 4 S at 2.55 to 2.72 Å and 1 Ag at 2.97 to 2.98 Å [AgS₄ tetrahedron, angles 95 to 120°]. Ag2 has 4 S (3 at 2.48 to 2.57 and 1 at 3.22 Å) and 1 Ag at 2.98 Å [AgS₄, with angles of 80 to 132°; 2 more S at 3.72 to 3.79 Å]. Ag4 and Ag6 have 3 S at 2.49 to 2.59 Å [AgS₃, with angles of 106 to 146°]. Ag5 has 4 S at 2.54 to 2.69 Å [AgS₄, with angles of 91 to 124°]. Ag7 has 5 S (3 at 2.52 to 2.58 and 2 at 3.16 to 3.27 Å) and 1 Ag at 2.97 Å [1 more S at 3.75 Å]. Pb has 6 S at 2.83 to 3.40 Å [3 more S at 3.71 to 3.82 Å]. P1, P2 and P3 have 4 S at 2.02 to 2.09 Å. S1 has 1 P at 2.05 Å, 2 Ag at 2.65 and 3.27 Å and 1 Pb at 2.89 Å. S2, S10 and S12 have 1 P at 2.02 to 2.03 Å and 2 Ag at 2.53 to 2.72 Å. S3 has 1 P at 2.03 Å, 2 Ag at 2.62 and 3.22 Å and 2 Pb at 3.26 and 3.40 Å. S4 and S9 have 1 P at 2.08 to 2.09 Å, 2 Ag at 2.49 to 2.57 Å and 1 Pb at 2.87 to 3.15 Å. S5, S7 and S11 have 1 P at 2.06 to 2.07 Å and 3 Ag at 2.50 to 2.69 Å. S6 has 1 P at 2.05 Å, 1 Ag at 2.61 Å and 1 Pb at 2.83 Å. S8 has 1 P at 2.06 Å and 3 Ag (1 at 2.48, 1 at 2.55 and 1 at 3.16 Å). The shortest Ag–P distance is 3.46 Å, Pb–P 3.65 Å and Ag–Pb 3.97 Å.", "DFT ends in this structure both from the starting structure and from a learned potential's guess. Those two relaxations were in r²SCAN, from whose result PBE0 went on.", "Formation energy: −0.322 eV per atom, from fcc Ag (space group Fm-3m), fcc Pb (space group Fm-3m), black P (space group Cmce; measured enthalpies usually start from red P or else from white P, which lies higher) and orthorhombic S₈ (space group Fddd).", "Magnetism: no moments.", "r²SCAN had relaxed the crystal to 21.90 Å³ per atom.", "Band gap (PBE0): 3.54 eV, direct, at Γ. Spin–orbit coupling, which is left out, may narrow this gap. In our tests on 186 insulators with lead, pooled over methods from PBE and r²SCAN to hybrids and G₀W₀, it took 0.3 eV off the gap in the median, and up to 1.4. On this structure r²SCAN's gap is 2.11 eV, and direct. PBE0 is meant for wide gaps. In our tests, those that it put under 5 eV were 0.5 eV too wide on average, though ZnO's and AgCl's were a little too narrow."]}, "run_times": {"this_calculation": ["The learned potential PET-MAD, first guess at the structure, which DFT may not use (92 atoms): 18 s on 4 vCPUs (Intel Xeon).", "r²SCAN single point, 5 runs (92 atoms): from 48 s (2 k-points) to 79 s (24 k-points) on 16 vCPUs, summing to 5.0 min.", "r²SCAN relaxation, 2 runs (92 atoms): 61 s (4 k-points, 6 steps) and 3.5 min (8 k-points, 8 steps) on 16 vCPUs (Intel Xeon).", "PBE0 relaxation (92 atoms, 2 k-points, 10 steps): 7.5 min on 32 vCPUs (AMD EPYC).", "r²SCAN single point with band energies, 2 runs (92 atoms, 8 k-points): 30 s (bands at 5 k-points) and 92 s (bands at 38 k-points) on 16 vCPUs (AMD EPYC).", "PBE0 single point with band energies (92 atoms, 4 k-points, bands at 1 k-point): 4.2 min on 32 vCPUs (Intel Xeon).", "Together these used 9.4 vCPU-hours."]}}